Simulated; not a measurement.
{"formula": "C6H12MnN8O4", "space_group": "P-1", "property": "band gap", "method": {"name": "HSE06, without phonons or spin–orbit coupling", "program": "dft", "known_error": "In our tests on eight chalcogenides of divalent manganese, HSE06 missed the measured gap by 0.3 eV on average, and was about 1 eV too narrow in the one oxide."}, "notes": ["Whether the gap is direct is judged in the zone of the magnetic cell, which is twice as large as the crystal's primitive cell and folds its bands.", "The remaining notes are on the crystal's structure and ground state.", "r²SCAN makes azides too stable beside N₂. So an azide can seem stable though the real one would release energy by giving off N₂.", "r²SCAN+rVV10 can choose the wrong magnetic order, or give one to a crystal that really has none."], "caution": "The crystal's structure or ground state is in some doubt; see the notes after the results.", "structure": {"cell": {"a": 5.418, "b": 8.188, "c": 7.5, "alpha": 62.84, "beta": 88.95, "gamma": 87.11}, "sites": [["Mn", "1a", 0, 0, 0], ["C", "2i", 0.1612, 0.5067, 0.3516], ["C", "2i", 0.212, 0.3966, 0.5508], ["C", "2i", 0.3227, 0.5142, 0.1875], ["O", "2i", 0.1075, 0.2774, 0.8844], ["O", "2i", 0.2807, 0.9152, 0.2263], ["N", "2i", 0.0543, 0.388, 0.697], ["N", "2i", 0.1647, 0.7962, 0.6227], ["N", "2i", 0.2099, 0.8784, 0.7086], ["N", "2i", 0.2562, 0.9608, 0.7983], ["H", "2i", 0.3828, 0.6537, 0.0966], ["H", "2i", 0.2322, 0.8823, 0.3655], ["H", "2i", 0.2205, 0.4749, 0.0896], ["H", "2i", 0.3778, 0.3088, 0.602], ["H", "2i", 0.4413, -0.0262, 0.2049], ["H", "2i", 0.4841, 0.421, 0.2489]], "relaxed_in": "r²SCAN+rVV10", "starting_structure": "a measured one from the Crystallography Open Database"}, "values": {"band_gap_eV": 2.1, "gap_type": "indirect", "least_direct_gap_eV": 2.2}, "ground_state": {"method": "r²SCAN+rVV10", "program": "dft", "energy_above_hull_meV_per_atom": 356, "band_gap_eV": 1.14, "magnetic_order": "antiferromagnetic"}, "notes_on_the_results": {"notes": ["The remaining notes are on the crystal's structure and ground state.", "The crystal's relaxation moved far from the starting structure.", "Its volume ends 5% smaller than in the measured structure from which it began. The calculation leaves out thermal and zero-point expansion."]}, "run_times": {"this_property": ["HSE06 single point with band energies (62 atoms, 16 k-points, bands at 5 k-points, spin-polarised): 95 s on 32 vCPUs (AMD EPYC)."]}}